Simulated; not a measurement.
{"formula": "Li5NCl2", "space_group": "R-3m", "property": "quasiparticle band gap", "method": {"name": "G₀W₀ from r²SCAN, without phonons or spin–orbit coupling", "program": "dft", "known_error": "In our tests on 44 semiconductors without heavy atoms, none an oxide, G₀W₀ from r²SCAN missed the measured band gap by 0.15 eV on average, and was more often too wide."}, "notes": ["Excitons absorb light below this gap: in our calculations on halides by 0.1 eV in a network with a narrow gap, as in PbI₂, and by 0.5 to 2.3 eV where the gap is wide or the complexes are separate, as in NaCl, LiF and Cs₂TiBr₆.", "The DFT code gives the quasiparticle levels, and our own scripts extrapolate them in plane waves and k-points and interpolate them onto a denser mesh of k-points.", "Coordinates of k are in the reciprocal axes of the conventional cell."], "values": {"band_gap_eV": 4.01, "gap_type": "indirect, but nearly direct", "valence_top_at": "zone-boundary point k = (0, 0, 1.5)", "conduction_bottom_at": "zone-boundary point k = (0.5, 0, 0.5)", "least_direct_gap_eV": 4.05, "least_direct_gap_at": "Γ", "numerical_error_eV": 0.09, "quasiparticle_weight_at_valence_top": 0.75, "quasiparticle_weight_at_conduction_bottom": 0.83, "gap_between_the_same_states_in_r²SCAN_eV": 2.55, "gap_between_the_same_states_with_bare_exchange_eV": 9.7}, "structure": {"cell": {"a": 3.623, "c": 28.568}, "sites": [["Li", "3a", 0, 0, 0], ["Li", "6c", 0, 0, 0.1741], ["Li", "6c", 0, 0, 0.4333], ["N", "3b", 0, 0, 0.5], ["Cl", "6c", 0, 0, 0.2817]], "relaxed_in": "r²SCAN", "starting_structure": "a calculated one from the Materials Project"}, "ground_state": {"method": "r²SCAN", "program": "dft", "energy_above_hull_meV_per_atom": 0, "band_gap_eV": 2.56, "magnetic_order": "none"}, "notes_on_the_results": {"notes": ["Other k-points, in another valley or along a flat band, lie so near an edge in energy that whether the gap is direct is too close to tell. Taken at face value, the valence band is about as high at Γ as at the zone-boundary point k = (0, 0, 1.5), and the conduction band is 0.03 eV higher at Γ than at the zone-boundary point k = (0.5, 0, 0.5).", "On 64 k-points, with the screening and the empty bands cut off at 100 eV, G₀W₀'s gap is an unconverged 3.55 eV. Extrapolating the mesh, from 32 and 64 points, changes that by −0.03 eV. Extrapolating the basis, by runs with harder PAW files and cutoffs of up to 260 eV on a coarser mesh, and by a remainder that is fitted to higher cutoffs in small cells, changes it by +0.50 eV. The numerical error is about ±0.09 eV, mostly from the basis."]}, "run_times": {"this_property": ["G₀W₀@r²SCAN quasiparticle energies with their ground state, 6 runs (8 atoms): from 5 s (16 k-points, 263 bands, 100 eV screening cutoff) to 29 s (16 k-points, 1,048 bands, 260 eV screening cutoff) on 4 vCPUs (Intel Xeon), summing to 76 s.", "r²SCAN single point with band energies (8 atoms, 100 k-points, bands at 10 k-points): 6 s on 4 vCPUs (Intel Xeon).", "Together these used 5.5 vCPU-minutes."]}}